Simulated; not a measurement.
{"formula": "KEuW2O8", "space_group": "C2/c", "property": "altermagnetism and spin splitting", "method": {"name": "r²SCAN", "program": "dft", "known_error": "Its classing of a given order agreed with a second analysis for all 137 antiferromagnets in our tests, so it is as sure as the calculated order and structure."}, "notes": ["These values belong to the calculated collinear order, which may well not be the real one, and another order would have others.", "The values leave out spin–orbit coupling.", "The remaining notes are on the crystal's structure and ground state.", "r²SCAN puts Eu's filled 4f levels too high, which narrows the gap of a compound of divalent Eu or closes it, and its volume can be 5% too small. It also binds trivalent Eu too weakly, by about 0.6 eV for each Eu atom beyond its usual error, in our test against measurement.", "Beside the open 4f shell of trivalent Ce, Eu or Yb, the gap in r²SCAN usually opens at the 4f levels, and was 4 to 8 times too narrow in our tests on five oxides.", "r²SCAN can choose the wrong magnetic order, or give one to a crystal that really has none."], "caution": "The crystal's structure or ground state is in some doubt; see the notes after the results.", "values": {"is_altermagnet": false, "largest_spin_moment_within_a_sphere_μB": 5.92}, "structure": {"cell": {"a": 10.771, "b": 10.515, "c": 7.597, "beta": 130.9}, "sites": [["K", "4e", 0, 0.202, 0.25], ["Eu", "4e", 0, 0.7727, 0.25], ["W", "8f", 0.1952, 0.5007, 0.7352], ["O", "8f", 0.0235, 0.3933, 0.9725], ["O", "8f", 0.1289, 0.0805, 0.6877], ["O", "8f", 0.19, 0.4271, 0.4425], ["O", "8f", 0.2266, 0.1559, 0.131]], "relaxed_in": "r²SCAN", "starting_structure": "a calculated one from the Materials Project"}, "ground_state": {"method": "r²SCAN", "program": "dft", "energy_above_hull_meV_per_atom": 0, "magnetic_order": "antiferromagnetic"}, "notes_on_the_results": {"notes": ["In the calculated order, spins are parallel out to 4.11 Å, and opposed in half of the Eu–Eu pairs at 6.11 Å and in half at 6.88 Å. The real crystal's pattern can be another.", "It isn't an altermagnet, since a translation takes one spin's atoms to the other's, which makes the two spins' bands the same at every k-point. None of the orders that were searched is one.", "The remaining notes are on the crystal's structure and ground state.", "Its Eu has a moment of about 6 μB, which marks it as trivalent, or nearly so. The real trivalent ion has no moment in its ground state, since its orbital moment, which is left out here, cancels its spin. r²SCAN also puts its one empty majority-spin 4f level at or just above the Fermi level, which closes any real gap or makes it far too narrow.", "In its magnetic order, a distortion strains the crystal by up to 0.7% and shifts atoms by up to 0.06 Å, which is averaged out in the structure that is given."]}}